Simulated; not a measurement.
{"formula": "Zr3TiO8", "space_group": "I-42m", "property": "doping limits", "method": {"name": "r²SCAN supercells of the charged native defects, at one k-point, corrected for their size, and set against HSE06's band edges", "program": "VASP 6.6.1, with our DFT code for the band edges and the permittivity, and pydefect 0.10.1 for the correction", "known_error": "Where two crystals' limits differed by 0.75 eV or more, the one with the lower value had reached the higher measured carrier density in 26 of 26 p-type pairs, mostly against three oxides, and 36 of 47 n-type ones, and in wide gaps the limits can be too hopeful by 0.7 eV or more."}, "notes": ["The limits are from vacancies of Zr, Ti and O; the vacancy of a whole TiO₄ ion; interstitial Zr, Ti and O; the antisites O on Zr, O on Ti, Zr on O and Ti on O. Net charges are in brackets, with any spin. With its electrons paired, each is taken at its usual charges, or, if it has none, at growing charges of both signs, up to one that is too great for it, and beyond 4 only as far as its ions' full charges lead. Unpaired electrons are tried where one of those states has a level for them. A listed state needn't be the defect's stable one anywhere in the gap, and at a high charge may include carriers that the host traps beside it. No molecular ion was calculated as an interstitial. The supercell has 60 atoms, and its images lie 9.5 Å apart. There, at one mean-value k-point, away from Γ, VASP relaxed 97 defect structures with PBEsol, and then, with r²SCAN, each defect's best at each charge that it held. A relaxation stops, often at its first step in the second functional, once it is predicted to gain under 4 meV more in the first or 8 meV in the second, and that gain is counted. One that runs out of steps may have up to 50 meV left. The size correction (after Kumagai and Oba) uses a static permittivity of 18 to 49 by axis.", "A limit is the Fermi level at which the first of these native defects costs nothing, and says nothing of whether a dopant dissolves or is shallow.", "The remaining notes are on the crystal's structure and ground state.", "In a wide-gap oxide of Ti, V, Nb, Ta, Mo or W, the gap in r²SCAN is typically 0 to 15% below the measured edge of absorption, by our tests."], "caution": "Some of these results are doubtful; see the notes after them.", "values": {"host_band_gap_eV": 5.13, "p_type_limit_above_valence_band_eV": null, "n_type_limit_below_conduction_band_eV": 0.64, "growth_for_these_limits": "the best for each doping", "are_only_lower_bounds": true}, "structure": {"cell": {"a": 5.041, "c": 10.462}, "sites": [["Zr", "2a", 0, 0, 0], ["Zr", "4d", 0, 0.5, 0.25], ["Ti", "2b", 0, 0, 0.5], ["O", "8i", 0.2073, 0.2073, 0.1572], ["O", "8i", 0.2222, 0.2222, 0.4085]], "relaxed_in": "r²SCAN", "starting_structure": "a calculated one from the Materials Project"}, "ground_state": {"method": "r²SCAN", "program": "our DFT code", "energy_above_hull_meV_per_atom": 22, "magnetic_order": "none"}, "notes_on_the_results": {"notes": ["Aligned by the mean electrostatic potential, HSE06's valence-band top lies 0.69 eV below r²SCAN's, and its conduction-band bottom 0.59 eV above r²SCAN's, whose gap is 3.85 eV with the supercell's settings. HSE06 can make a gap this wide too narrow, and both limits too hopeful. In our tests the limits were up to 0.7 eV too hopeful in main-group oxides and nitrides, and the gaps fell shortest in salts, while those of titanates and a tantalate were about right. The chemical potentials are bounded by the crystal's competing phases, calculated in our DFT code with r²SCAN at 0 K, and by O₂ at 1000 K and 1 bar, with free energies from CODATA and the NIST-JANAF tables. Any lower form of its own formula is ignored. These energies put the crystal 22 meV per atom above its competing phases of other formulas, which is within the functional's error, so it is taken as level with them, which narrows the chemical potentials' range or fixes them.", "p-type limit: not settled, since the atoms didn't settle around one form of Ti on O (6+), which might pin first. The structures that did settle put it at 1.82 eV or more, counted from the valence-band top into the gap. With the Fermi level at that value, the TiO₄ vacancy (4+) costs nothing. This is with chemical potentials, counted from the elements at 0 K, of −9.03 eV for Zr, −7.78 eV for Ti and −1.10 eV for O, in equilibrium with O₂ gas at 1000 K and 1 bar, solid TiO₂ from the Materials Project and solid ZrO₂ from the Materials Project.", "In that growth, with the Fermi level at the valence-band top, the formation energies, in the order in which the donors would pin it, are −7.29 eV for the TiO₄ vacancy (4+), −8.06 eV for the TiO₄ vacancy (5+, spin 1/2), −3.07 eV for the O vacancy (2+), −7.36 eV for Ti on O (6+), −4.84 eV for interstitial Zr (4+), −4.81 eV for interstitial Ti (4+), −5.61 eV for interstitial Zr (5+, spin 1/2), −5.96 eV for Zr on O (6+), −4.68 eV for Ti on O (5+, spin 1/2), −3.10 eV for Zr on O (5+, spin 1/2), −1.76 eV for interstitial Ti (3+, spin 1/2), −1.57 eV for Ti on O (4+, spin 1), 0.47 eV for Zr on O (4+, spin 1), 2.57 eV for O on Ti (4+), 2.08 eV for Ti on O (3+, spin 1/2), 0.96 eV for the O vacancy (+, spin 1/2), 3.17 eV for O on Ti (3+, spin 1/2), 3.86 eV for Zr on O (3+, spin 1/2), 5.00 eV for O on Ti (2+), 5.17 eV for O on Zr (2+), 5.76 eV for Ti on O (2+), 7.58 eV for Zr on O (2+), 5.90 eV for O on Zr (+, spin 1/2), 6.88 eV for O on Ti (+, spin 1/2) and 11.65 eV for Zr on O (+, spin 1/2). Around the TiO₄ vacancy (4+), its 12 nearest Zr (at first 3.56 to 3.63 Å away) move by up to 0.2 Å outwards, counted from where the ion's middle was.", "n-type limit: 0.64 eV, counted from the conduction-band bottom into the gap. With the Fermi level there, the Zr vacancy (4−) costs nothing. This is with chemical potentials, counted from the elements at 0 K, of −3.22 eV for Zr, −1.98 eV for Ti and −4.00 eV for O, in equilibrium with solid TiO₂ from the Materials Project, solid ZrO₂ from the Materials Project and solid Ti₅O₉.", "In that growth, with the Fermi level at the conduction-band bottom, the formation energies, in the order in which the acceptors would pin it, are −2.57 eV for the Zr vacancy (4−), −2.66 eV for O on Zr (6−), −1.32 eV for the Ti vacancy (4−), −1.19 eV for O on Ti (6−), 0.34 eV for O on Zr (5−, spin 1/2), 0.41 eV for interstitial O (2−), 2.32 eV for O on Ti (5−, spin 1/2), 2.96 eV for O on Zr (4−), 2.31 eV for the Ti vacancy (3−, spin 1/2), 4.11 eV for O on Ti (4−), 6.11 eV for O on Zr (3−, spin 1/2), 6.62 eV for O on Ti (3−, spin 1/2), 3.31 eV for interstitial O (−, spin 1/2), 9.07 eV for O on Ti (2−), 9.54 eV for O on Zr (2−), 12.24 eV for O on Ti (−, spin 1/2) and 13.13 eV for O on Zr (−, spin 1/2). For Ti on O (2−) there is only a rough estimate from PBEsol, by which it would pin the Fermi level later. Around the Zr vacancy (4−), its 8 nearest O (at first 2.21 Å away) move about 0.25 Å outwards.", "O on Zr (4+) and O on Zr (3+) are left out, since each doesn't hold that charge here, and takes electrons from the valence band or from distant atoms. O on Zr (7−), Zr on O (2−), Zr on O (−), Ti on O (4−) and Ti on O (3−) are left out, since each doesn't hold that charge here, and gives electrons to the conduction band or to distant atoms. Whether a defect holds a charge was tested only in PBEsol or r²SCAN, so a state that is left out might be held with the Fermi level between r²SCAN's band edge and HSE06's. Ti on Zr wasn't calculated, being neutral at the ions' usual charges. But such an added ion may take another charge, so a limit may be too hopeful.", "A self-trapped electron in the perfect crystal, which isn't counted here, costs nothing with the Fermi level 0.80 eV below the conduction-band bottom, so by this method it pins the Fermi level there first."]}, "run_times": {"this_property": ["Our DFT code, r²SCAN single point (12 atoms, 75 k-points): 4 s on 4 vCPUs (AMD EPYC 9R45).", "Our DFT code, HSE06 single point with band energies (12 atoms, 75 k-points, bands at 6 k-points): 58 s on 16 vCPUs (AMD EPYC).", "Our DFT code, r²SCAN single point with band energies (12 atoms, 147 k-points, bands at 4 k-points): 7 s on 4 vCPUs (AMD EPYC).", "Our DFT code, r²SCAN DFPT Γ-point phonons, permittivity and Born charges with their ground state (12 atoms, 75 k-points, further k-points of its own for the field's response): 16 s on 16 vCPUs (Intel Xeon).", "pydefect, finite-size charge corrections, 141 runs: 1 to 4 s each on 4 vCPUs (AMD EPYC), summing to 6.0 min.", "Its runs, timed or not, include those on the perfect crystal, and any on an element, but not those behind its hull of competing phases."]}}